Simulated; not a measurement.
{"material": "amorphous Mg₀.₆Hf₀.₄O₁.₄ on SiGe", "family": "amorphous insulators on silicon, germanium and other cubic channels", "design": {"channel": "SiGe", "host": "Mg", "guest": "Hf", "share": 0.4, "nitrogen": 0}, "what": "one periodic stack of amorphous Mg₀.₆Hf₀.₄O₁.₄ and SiGe(001), with two interfaces", "formula": "Hf22Mg33Ge44O93Si44", "method": "A stack is periodic, with two abrupt interfaces on SiGe(001), and has no native oxide, interlayer, hydrogen or fixed charge. The insulator has just enough extra anions to take the electrons of the faces' cut bonds. The channel is an unstrained, ordered cell of eight atoms, and not a random alloy. The insulator was melted and quenched between the faces by the learned potential PET-MAD, with every mass set to 25 u, under restraints that keep the channel whole, its back bonds free of anions, the anions apart and the film unpolarised. Then r²SCAN relaxed it for up to about eight steps at one k-point, with the channel's inner planes held, and lined up the two sides by the potentials at their atoms. The insulator's edges are medians over 6 cells of the glass alone, which PET-MAD quenched and r²SCAN relaxed. They are from PBE0 with 1/ε∞ of exact exchange, in one snapshot of PET-MAD's zero-point and 300 K vibrations. The channel's edges are HSE06's at r²SCAN's lattice, with the valence edge raised as spin–orbit coupling raises r²SCAN's. The code is our DFT code, but for the channel's lattice and spin–orbit shift and the glass's ε∞, which are VASP's.", "check_against_measurements": {"summary": "This method failed its check, against internal photoemission from one group on 12 channels and photoemission from seven groups on silicon. Between channels, a change in the insulator's conduction edge over the channel's valence edge was 0.68 eV off (root mean square), where 0.5 was allowed and predicting no change gives 0.70. A change of insulator was 0.69 eV off for electrons, against 0.64, and 0.87 for holes, against 0.92. Without silica, both were about twice as far off as predicting no change. Against internal photoemission, the conduction edges of insulators other than silica lay 0.5 eV too low on silicon, on average, and 0.5 eV too high on germanium. Barriers for holes were 0.7 eV too high on average, and Al₂O₃'s and HfO₂'s on silicon 0.9 to 2.3 eV too high. Nine of the alloy channels weren't compared, SiGe among them. The channel's gap, which the barrier for electrons subtracts, is unchecked, as are the density, the permittivity and the bonds.", "properties": {}}, "caveats": ["The potential feels no long-range field, and it sets where the ions near the interface end up, and so the interface's dipole. Melting eight pairs again in r²SCAN moved their mean barriers by up to 0.7 eV, and the standard errors leave that out.", "A stack has a gap if r²SCAN gives it over 0.3 eV at its one k-point. The others are averaged in, and the mean is unsound if they are the majority.", "By our own rule, a cell is partly crystallised if its cations' strongest Bragg peak is over half a perfect crystal's. Glassy ones have 0.15 to 0.4 of it, and some lie between.", "The hybrid's gaps of these glasses can miss those of real films by about 2 eV either way. Silica's is 9.9 eV against a measured 8.9 (Afanas'ev and Stesmans, 2000)."], "this_stack": {"electron_barrier_ev": 1.473, "hole_barrier_ev": 3.862, "r2scan_gap_at_one_k_point_ev": 0.623}, "mean_of_all_stacks": {"electron_barrier_ev": 1.997, "hole_barrier_ev": 3.338, "percent_with_a_gap": 100.0}, "partly_crystallised": false, "strongest_bragg_peak_of_the_cations": 0.173, "mean_atom_of_the_channel_faces": {"bonds_to_insulator_anions": 2.062, "bonds_to_insulator_cations": 0.25, "bonds_along_the_face": 0.0, "share_with_under_four_bonds": 0.0}, "largest_force_left_ev_angstrom": 0.082, "quench_ps": 13.8, "structure_from_learned_potential": {"lattice_angstrom": [[11.106, 0.0, 0.0], [0.0, 11.106, 0.0], [0.0, 0.0, 31.816]], "sites_fractional": [["Si", 0.999, 0.9892, 0.444], ["Ge", 0.267, 0.2819, 0.4462], ["Si", 0.0248, 0.5276, 0.4414], ["Ge", 0.2325, 0.731, 0.431], ["Si", 0.499, 0.0354, 0.4525], ["Ge", 0.7237, 0.2378, 0.4329], ["Si", 0.4709, 0.4955, 0.4431], ["Ge", 0.7686, 0.801, 0.4394], ["Si", 0.1221, 0.3842, 0.3968], ["Ge", 0.3789, 0.1292, 0.3964], ["Si", 0.1156, 0.879, 0.3932], ["Ge", 0.3804, 0.6202, 0.3903], ["Si", 0.6072, 0.3852, 0.3952], ["Ge", 0.8865, 0.1253, 0.3967], ["Si", 0.6165, 0.8988, 0.3942], ["Ge", 0.8766, 0.6349, 0.3995], ["Si", 0.0062, 0.2534, 0.3519], ["Ge", 0.2476, 0.0036, 0.3511], ["Si", 0.9992, 0.7491, 0.3502], ["Ge", 0.246, 0.4992, 0.3487], ["Si", 0.5008, 0.2521, 0.3499], ["Ge", 0.7525, 0.0052, 0.3496], ["Si", 0.5092, 0.7551, 0.3508], ["Ge", 0.747, 0.5054, 0.3532], ["Si", 0.1223, 0.125, 0.3054], ["Ge", 0.3778, 0.375, 0.3054], ["Si", 0.1223, 0.625, 0.3054], ["Ge", 0.3778, 0.875, 0.3054], ["Si", 0.6223, 0.125, 0.3054], ["Ge", 0.8778, 0.375, 0.3054], ["Si", 0.6223, 0.625, 0.3054], ["Ge", 0.8778, 0.875, 0.3054], ["Si", 0.0027, 0.0, 0.2618], ["Ge", 0.2472, 0.25, 0.2618], ["Si", 0.0027, 0.5, 0.2618], ["Ge", 0.2472, 0.75, 0.2618], ["Si", 0.5027, 0.0, 0.2618], ["Ge", 0.7472, 0.25, 0.2618], ["Si", 0.5027, 0.5, 0.2618], ["Ge", 0.7472, 0.75, 0.2618], ["Si", 0.1223, 0.375, 0.2182], ["Ge", 0.3778, 0.125, 0.2182], ["Si", 0.1223, 0.875, 0.2182], ["Ge", 0.3778, 0.625, 0.2182], ["Si", 0.6223, 0.375, 0.2182], ["Ge", 0.8778, 0.125, 0.2182], ["Si", 0.6223, 0.875, 0.2182], ["Ge", 0.8778, 0.625, 0.2182], ["Si", 0.0027, 0.25, 0.1745], ["Ge", 0.2472, 0.0, 0.1745], ["Si", 0.0027, 0.75, 0.1745], ["Ge", 0.2472, 0.5, 0.1745], ["Si", 0.5027, 0.25, 0.1745], ["Ge", 0.7472, 0.0, 0.1745], ["Si", 0.5027, 0.75, 0.1745], ["Ge", 0.7472, 0.5, 0.1745], ["Si", 0.1223, 0.125, 0.1309], ["Ge", 0.3778, 0.375, 0.1309], ["Si", 0.1223, 0.625, 0.1309], ["Ge", 0.3778, 0.875, 0.1309], ["Si", 0.6223, 0.125, 0.1309], ["Ge", 0.8778, 0.375, 0.1309], ["Si", 0.6223, 0.625, 0.1309], ["Ge", 0.8778, 0.875, 0.1309], ["Si", 0.0057, 0.9993, 0.0866], ["Ge", 0.2456, 0.2558, 0.087], ["Si", 0.0085, 0.4957, 0.0857], ["Ge", 0.2504, 0.7495, 0.087], ["Si", 0.5077, 0.994, 0.089], ["Ge", 0.7549, 0.2461, 0.0848], ["Si", 0.5028, 0.4998, 0.0867], ["Ge", 0.7511, 0.7463, 0.0876], ["Si", 0.1276, 0.3763, 0.0375], ["Ge", 0.3881, 0.1297, 0.0507], ["Si", 0.1242, 0.8724, 0.0433], ["Ge", 0.3891, 0.6357, 0.0432], ["Si", 0.6225, 0.3733, 0.0435], ["Ge", 0.8998, 0.1281, 0.0393], ["Si", 0.6245, 0.8675, 0.0444], ["Ge", 0.8876, 0.6269, 0.0441], ["Si", 0.0409, 0.2286, 0.9902], ["Ge", 0.252, 0.0169, 0.0077], ["Si", 0.0244, 0.7329, 0.9994], ["Ge", 0.2529, 0.5266, 0.9976], ["Si", 0.5261, 0.2202, 0.0032], ["Ge", 0.7523, 0.9979, 0.0045], ["Si", 0.5278, 0.7357, 0.9956], ["Ge", 0.743, 0.5128, 0.0032], ["Mg", 0.7151, 0.4603, 0.5993], ["O", 0.4186, 0.282, 0.8604], ["O", 0.562, 0.0118, 0.7932], ["Mg", 0.3868, 0.6728, 0.9133], ["Mg", 0.8329, 0.1438, 0.6879], ["Mg", 0.7965, 0.9232, 0.6229], ["O", 0.5463, 0.6393, 0.7083], ["Mg", 0.6461, 0.5503, 0.9241], ["Hf", 0.8749, 0.5648, 0.8734], ["O", 0.5102, 0.5879, 0.4785], ["Mg", 0.3878, 0.7336, 0.6908], ["Hf", 0.2841, 0.1493, 0.6431], ["O", 0.7033, 0.4799, 0.7806], ["O", 0.1788, 0.2266, 0.7744], ["Mg", 0.4632, 0.7502, 0.4931], ["O", 0.3565, 0.5814, 0.6505], ["Mg", 0.6362, 0.2158, 0.5166], ["O", 0.6589, 0.8506, 0.6545], ["Hf", 0.1097, 0.6836, 0.9121], ["O", 0.4759, 0.7848, 0.9515], ["Mg", 0.3055, 0.1781, 0.9376], ["O", 0.9962, 0.0786, 0.585], ["Hf", 0.2063, 0.5706, 0.621], ["Mg", 0.6075, 0.8014, 0.8622], ["O", 0.2563, 0.9949, 0.5484], ["Hf", 0.8985, 0.2302, 0.6012], ["Hf", 0.6016, 0.1926, 0.602], ["O", 0.987, 0.6984, 0.7428], ["O", 0.7262, 0.8232, 0.575], ["O", 0.9601, 0.2421, 0.6642], ["O", 0.7309, 0.6813, 0.8911], ["Mg", 0.6759, 0.1041, 0.7531], ["Mg", 0.5799, 0.7774, 0.7518], ["O", 0.9878, 0.2677, 0.9465], ["O", 0.9808, 0.9227, 0.7851], ["Hf", 0.943, 0.4259, 0.6767], ["O", 0.6115, 0.1326, 0.4608], ["O", 0.5417, 0.1034, 0.7122], ["Hf", 0.1199, 0.1304, 0.5448], ["Mg", 0.5276, 0.2999, 0.8106], ["O", 0.9766, 0.7448, 0.876], ["O", 0.1558, 0.705, 0.8027], ["O", 0.2531, 0.5925, 0.8745], ["O", 0.6215, 0.6018, 0.6251], ["O", 0.2437, 0.2095, 0.5838], ["O", 0.5926, 0.71, 0.8085], ["Hf", 0.5695, 0.7642, 0.6053], ["O", 0.9978, 0.2885, 0.5498], ["O", 0.2209, 0.4733, 0.5683], ["Mg", 0.4719, 0.5344, 0.7503], ["O", 0.3804, 0.3926, 0.464], ["O", 0.7402, 0.2755, 0.5691], ["O", 0.7769, 0.5274, 0.5484], ["O", 0.7157, 0.7721, 0.4908], ["Mg", 0.7887, 0.2952, 0.8632], ["O", 0.2829, 0.0758, 0.881], ["Mg", 0.5079, 0.5007, 0.6616], ["Hf", 0.9031, 0.8694, 0.7265], ["O", 0.241, 0.8028, 0.9187], ["Hf", 0.0873, 0.0574, 0.7651], ["O", 0.2102, 0.2752, 0.5023], ["Mg", 0.6234, 0.0945, 0.9355], ["Mg", 0.5209, 0.9622, 0.6706], ["O", 0.623, 0.6253, 0.9839], ["O", 0.1296, 0.6239, 0.4551], ["O", 0.8875, 0.6195, 0.8148], ["O", 0.2133, 0.9859, 0.6355], ["O", 0.7532, 0.9557, 0.9513], ["O", 0.4876, 0.2606, 0.5545], ["Hf", 0.3336, 0.4314, 0.8886], ["O", 0.1826, 0.4484, 0.7535], ["O", 0.7347, 0.253, 0.7203], ["O", 0.9736, 0.7772, 0.9545], ["O", 0.3328, 0.53, 0.9494], ["O", 0.8915, 0.9006, 0.4601], ["O", 0.4234, 0.7907, 0.8648], ["Mg", 0.3324, 0.3417, 0.5481], ["O", 0.8133, 0.547, 0.6919], ["O", 0.8012, 0.0113, 0.7258], ["O", 0.9843, 0.4685, 0.486], ["O", 0.7562, 0.7547, 0.7363], ["O", 0.3395, 0.0066, 0.961], ["O", 0.9625, 0.1963, 0.78], ["Hf", 0.2878, 0.189, 0.8305], ["O", 0.535, 0.0004, 0.8913], ["O", 0.5914, 0.3453, 0.6391], ["O", 0.3882, 0.0819, 0.484], ["O", 0.4273, 0.8342, 0.6371], ["Hf", 0.6566, 0.0556, 0.8481], ["O", 0.941, 0.3761, 0.8463], ["O", 0.2331, 0.3299, 0.9237], ["O", 0.6375, 0.1218, 0.9968], ["O", 0.7622, 0.1086, 0.63], ["Mg", 0.7968, 0.3199, 0.7702], ["O", 0.2971, 0.1215, 0.7101], ["Mg", 0.3213, 0.6941, 0.8233], ["O", 0.4059, 0.2141, 0.7795], ["O", 0.7235, 0.4555, 0.8701], ["Hf", 0.6073, 0.5488, 0.8323], ["O", 0.1604, 0.139, 0.9841], ["Mg", 0.699, 0.6807, 0.6786], ["Mg", 0.1057, 0.4125, 0.5254], ["Hf", 0.113, 0.8577, 0.6586], ["Hf", 0.0542, 0.3502, 0.7941], ["O", 0.2047, 0.7542, 0.6977], ["Hf", 0.3665, 0.928, 0.9041], ["Mg", 0.8493, 0.3969, 0.5188], ["O", 0.0863, 0.036, 0.4836], ["Mg", 0.2556, 0.9596, 0.4879], ["Mg", 0.4162, 0.0894, 0.5447], ["O", 0.7595, 0.2948, 0.4828], ["O", 0.1829, 0.3367, 0.8447], ["Mg", 0.578, 0.2733, 0.6963], ["Mg", 0.6383, 0.907, 0.5261], ["O", 0.4724, 0.8009, 0.5537], ["O", 0.6924, 0.2195, 0.8095], ["O", 0.2542, 0.021, 0.7921], ["O", 0.8741, 0.41, 0.6205], ["Hf", 0.1699, 0.6359, 0.7465], ["O", 0.3463, 0.6539, 0.7597], ["O", 0.1316, 0.6384, 0.9813], ["Mg", 0.3095, 0.8637, 0.5887], ["O", 0.5984, 0.0616, 0.554], ["Mg", 0.8357, 0.8377, 0.91], ["O", 0.5306, 0.9105, 0.4768], ["O", 0.0644, 0.9753, 0.7106], ["O", 0.471, 0.4667, 0.8072], ["O", 0.4566, 0.1063, 0.631], ["O", 0.1751, 0.7474, 0.6098], ["O", 0.7161, 0.1673, 0.8919], ["O", 0.7496, 0.9127, 0.8584], ["Mg", 0.9974, 0.7659, 0.8141], ["O", 0.7807, 0.4736, 0.9525], ["O", 0.0843, 0.5258, 0.6645], ["O", 0.4734, 0.2285, 0.9563], ["O", 0.4989, 0.5413, 0.8893], ["Mg", 0.7807, 0.6886, 0.5368], ["Hf", 0.2931, 0.3078, 0.7279], ["Mg", 0.0658, 0.3533, 0.9001], ["O", 0.4543, 0.8788, 0.7244], ["Hf", 0.8327, 0.5901, 0.7546], ["O", 0.2971, 0.796, 0.4768], ["O", 0.9285, 0.8507, 0.6607], ["O", 0.9364, 0.4285, 0.7498], ["Hf", 0.4133, 0.0348, 0.7529], ["O", 0.4541, 0.3896, 0.7156], ["O", 0.0212, 0.5247, 0.9077], ["O", 0.2468, 0.3113, 0.6686]]}, "structure_after_r2scan": {"lattice_angstrom": [[11.106, 0.0, 0.0], [0.0, 11.106, 0.0], [0.0, 0.0, 31.816]], "sites_fractional": [["Si", 0.9918, 0.9863, 0.4398], ["Ge", 0.2588, 0.2806, 0.4432], ["Si", 0.0164, 0.5244, 0.4384], ["Ge", 0.2247, 0.7277, 0.4286], ["Si", 0.4917, 0.0267, 0.4495], ["Ge", 0.7159, 0.2314, 0.4317], ["Si", 0.4666, 0.4921, 0.4396], ["Ge", 0.7619, 0.7982, 0.4372], ["Si", 0.1158, 0.3823, 0.3951], ["Ge", 0.3723, 0.127, 0.3967], ["Si", 0.1125, 0.8764, 0.391], ["Ge", 0.3767, 0.6217, 0.3888], ["Si", 0.605, 0.38, 0.3941], ["Ge", 0.8803, 0.1256, 0.3955], ["Si", 0.6111, 0.8975, 0.3933], ["Ge", 0.8691, 0.6337, 0.3985], ["Si", 0.0028, 0.2514, 0.3506], ["Ge", 0.2462, 0.0018, 0.3501], ["Si", 0.995, 0.746, 0.3492], ["Ge", 0.2436, 0.4968, 0.3479], ["Si", 0.4964, 0.2488, 0.3493], ["Ge", 0.7493, 0.0008, 0.3489], ["Si", 0.508, 0.7542, 0.3497], ["Ge", 0.7445, 0.5015, 0.3521], ["Si", 0.1223, 0.125, 0.3054], ["Ge", 0.3778, 0.375, 0.3054], ["Si", 0.1223, 0.625, 0.3054], ["Ge", 0.3778, 0.875, 0.3054], ["Si", 0.6223, 0.125, 0.3054], ["Ge", 0.8778, 0.375, 0.3054], ["Si", 0.6223, 0.625, 0.3054], ["Ge", 0.8778, 0.875, 0.3054], ["Si", 0.0027, 0.0, 0.2618], ["Ge", 0.2472, 0.25, 0.2618], ["Si", 0.0027, 0.5, 0.2618], ["Ge", 0.2472, 0.75, 0.2618], ["Si", 0.5027, 0.0, 0.2618], ["Ge", 0.7472, 0.25, 0.2618], ["Si", 0.5027, 0.5, 0.2618], ["Ge", 0.7472, 0.75, 0.2618], ["Si", 0.1223, 0.375, 0.2182], ["Ge", 0.3778, 0.125, 0.2182], ["Si", 0.1223, 0.875, 0.2182], ["Ge", 0.3778, 0.625, 0.2182], ["Si", 0.6223, 0.375, 0.2182], ["Ge", 0.8778, 0.125, 0.2182], ["Si", 0.6223, 0.875, 0.2182], ["Ge", 0.8778, 0.625, 0.2182], ["Si", 0.0027, 0.25, 0.1745], ["Ge", 0.2472, 0.0, 0.1745], ["Si", 0.0027, 0.75, 0.1745], ["Ge", 0.2472, 0.5, 0.1745], ["Si", 0.5027, 0.25, 0.1745], ["Ge", 0.7472, 0.0, 0.1745], ["Si", 0.5027, 0.75, 0.1745], ["Ge", 0.7472, 0.5, 0.1745], ["Si", 0.1223, 0.125, 0.1309], ["Ge", 0.3778, 0.375, 0.1309], ["Si", 0.1223, 0.625, 0.1309], ["Ge", 0.3778, 0.875, 0.1309], ["Si", 0.6223, 0.125, 0.1309], ["Ge", 0.8778, 0.375, 0.1309], ["Si", 0.6223, 0.625, 0.1309], ["Ge", 0.8778, 0.875, 0.1309], ["Si", 0.0034, 0.9989, 0.0863], ["Ge", 0.2454, 0.2548, 0.0869], ["Si", 0.0066, 0.4951, 0.0857], ["Ge", 0.2499, 0.7494, 0.0874], ["Si", 0.5056, 0.9952, 0.0886], ["Ge", 0.7526, 0.2465, 0.084], ["Si", 0.504, 0.4983, 0.0858], ["Ge", 0.7483, 0.7478, 0.0874], ["Si", 0.1225, 0.3709, 0.0373], ["Ge", 0.3857, 0.1291, 0.0488], ["Si", 0.1216, 0.8696, 0.0429], ["Ge", 0.3844, 0.6323, 0.0431], ["Si", 0.6221, 0.3719, 0.0397], ["Ge", 0.8929, 0.1237, 0.0382], ["Si", 0.6185, 0.8659, 0.0433], ["Ge", 0.8838, 0.6262, 0.0441], ["Si", 0.0351, 0.2227, 0.9905], ["Ge", 0.2476, 0.0137, 0.0075], ["Si", 0.0208, 0.7285, 0.9995], ["Ge", 0.2466, 0.5204, 0.9991], ["Si", 0.5209, 0.2182, 0.9996], ["Ge", 0.7445, 0.9939, 0.0027], ["Si", 0.5204, 0.732, 0.9952], ["Ge", 0.7455, 0.5148, 0.9999], ["Mg", 0.6978, 0.4484, 0.5968], ["O", 0.3957, 0.2702, 0.8581], ["O", 0.5447, 0.9975, 0.7907], ["Mg", 0.3719, 0.6633, 0.9134], ["Mg", 0.8171, 0.1298, 0.6861], ["Mg", 0.7755, 0.9089, 0.6226], ["O", 0.5263, 0.6262, 0.7064], ["Mg", 0.633, 0.5521, 0.9243], ["Hf", 0.8589, 0.5458, 0.8739], ["O", 0.5067, 0.5819, 0.476], ["Mg", 0.3668, 0.7172, 0.69], ["Hf", 0.2669, 0.1356, 0.6407], ["O", 0.6772, 0.4682, 0.7781], ["O", 0.1572, 0.2092, 0.7689], ["Mg", 0.4497, 0.7416, 0.4907], ["O", 0.3364, 0.5667, 0.6493], ["Mg", 0.6222, 0.2073, 0.5149], ["O", 0.6369, 0.8372, 0.6529], ["Hf", 0.0914, 0.6707, 0.9125], ["O", 0.4641, 0.7764, 0.9507], ["Mg", 0.294, 0.1677, 0.9363], ["O", 0.9805, 0.0705, 0.5805], ["Hf", 0.1867, 0.5573, 0.6203], ["Mg", 0.5898, 0.7935, 0.8584], ["O", 0.2405, 0.9857, 0.5461], ["Hf", 0.883, 0.2196, 0.599], ["Hf", 0.5872, 0.1792, 0.6004], ["O", 0.9674, 0.6813, 0.7421], ["O", 0.7084, 0.8098, 0.5742], ["O", 0.9439, 0.2292, 0.662], ["O", 0.7077, 0.6721, 0.886], ["Mg", 0.658, 0.0894, 0.7506], ["Mg", 0.5614, 0.767, 0.7493], ["O", 0.9783, 0.2586, 0.9468], ["O", 0.9603, 0.9037, 0.7839], ["Hf", 0.9215, 0.4123, 0.6755], ["O", 0.6049, 0.1251, 0.4581], ["O", 0.5238, 0.0885, 0.7098], ["Hf", 0.1051, 0.123, 0.5414], ["Mg", 0.5046, 0.2925, 0.8093], ["O", 0.9569, 0.7287, 0.8761], ["O", 0.1355, 0.6843, 0.8031], ["O", 0.2446, 0.5712, 0.8744], ["O", 0.6003, 0.5872, 0.6225], ["O", 0.2289, 0.1986, 0.5813], ["O", 0.5747, 0.6991, 0.8053], ["Hf", 0.5494, 0.7511, 0.6036], ["O", 0.9841, 0.2834, 0.5477], ["O", 0.2072, 0.4649, 0.5668], ["Mg", 0.4595, 0.522, 0.7507], ["O", 0.3729, 0.3904, 0.4589], ["O", 0.7248, 0.264, 0.5675], ["O", 0.767, 0.5177, 0.5471], ["O", 0.7142, 0.7692, 0.4892], ["Mg", 0.769, 0.283, 0.8605], ["O", 0.2686, 0.0599, 0.8793], ["Mg", 0.4883, 0.4868, 0.6608], ["Hf", 0.8841, 0.8532, 0.7254], ["O", 0.2263, 0.7875, 0.9156], ["Hf", 0.0656, 0.04, 0.7647], ["O", 0.2014, 0.2714, 0.4993], ["Mg", 0.6137, 0.0762, 0.933], ["Mg", 0.4977, 0.9472, 0.6686], ["O", 0.6183, 0.624, 0.983], ["O", 0.1243, 0.6175, 0.4514], ["O", 0.8576, 0.6072, 0.8145], ["O", 0.1927, 0.9726, 0.6335], ["O", 0.7426, 0.9451, 0.9495], ["O", 0.474, 0.2512, 0.5531], ["Hf", 0.3342, 0.4222, 0.8918], ["O", 0.1607, 0.4326, 0.7521], ["O", 0.717, 0.2384, 0.7181], ["O", 0.9663, 0.7671, 0.9541], ["O", 0.3287, 0.5189, 0.9512], ["O", 0.885, 0.8979, 0.4556], ["O", 0.4074, 0.7765, 0.8632], ["Mg", 0.3176, 0.33, 0.5485], ["O", 0.7916, 0.5334, 0.6901], ["O", 0.7831, 0.9954, 0.7234], ["O", 0.9754, 0.4637, 0.4828], ["O", 0.737, 0.7401, 0.7338], ["O", 0.33, 0.9971, 0.9595], ["O", 0.9393, 0.1776, 0.779], ["Hf", 0.2667, 0.1715, 0.8291], ["O", 0.5206, 0.9857, 0.8883], ["O", 0.5716, 0.3304, 0.6377], ["O", 0.3818, 0.072, 0.4828], ["O", 0.4052, 0.8185, 0.6349], ["Hf", 0.6406, 0.0442, 0.8453], ["O", 0.9156, 0.3701, 0.8424], ["O", 0.223, 0.3199, 0.9224], ["O", 0.6303, 0.1181, 0.9924], ["O", 0.7467, 0.0952, 0.628], ["Mg", 0.7719, 0.3095, 0.7684], ["O", 0.2859, 0.1084, 0.7063], ["Mg", 0.3038, 0.6719, 0.8232], ["O", 0.3863, 0.2017, 0.7776], ["O", 0.7047, 0.4412, 0.8696], ["Hf", 0.5951, 0.5423, 0.8323], ["O", 0.1538, 0.1322, 0.9827], ["Mg", 0.6786, 0.6659, 0.6769], ["Mg", 0.0949, 0.4054, 0.5229], ["Hf", 0.0943, 0.8437, 0.6577], ["Hf", 0.0318, 0.3294, 0.7918], ["O", 0.1834, 0.7379, 0.6966], ["Hf", 0.3521, 0.9143, 0.9032], ["Mg", 0.8413, 0.3897, 0.517], ["O", 0.0766, 0.0334, 0.48], ["Mg", 0.2465, 0.9547, 0.4856], ["Mg", 0.4031, 0.0786, 0.5437], ["O", 0.7482, 0.2878, 0.482], ["O", 0.1419, 0.2931, 0.8434], ["Mg", 0.5591, 0.2594, 0.695], ["Mg", 0.6235, 0.8957, 0.5248], ["O", 0.461, 0.7918, 0.5508], ["O", 0.6695, 0.2093, 0.8074], ["O", 0.2352, 0.0063, 0.79], ["O", 0.8548, 0.3976, 0.6191], ["Hf", 0.151, 0.62, 0.7462], ["O", 0.3267, 0.6372, 0.7578], ["O", 0.124, 0.6299, 0.9807], ["Mg", 0.2857, 0.8553, 0.588], ["O", 0.586, 0.0517, 0.5514], ["Mg", 0.8183, 0.8262, 0.9074], ["O", 0.5208, 0.8997, 0.4736], ["O", 0.0469, 0.961, 0.7098], ["O", 0.4525, 0.462, 0.8092], ["O", 0.4374, 0.0896, 0.6265], ["O", 0.1538, 0.7335, 0.6085], ["O", 0.7026, 0.1528, 0.8892], ["O", 0.7357, 0.9027, 0.8547], ["Mg", 0.9757, 0.7474, 0.8139], ["O", 0.7845, 0.4921, 0.9471], ["O", 0.063, 0.5107, 0.6626], ["O", 0.4627, 0.2271, 0.9531], ["O", 0.4891, 0.5335, 0.8905], ["Mg", 0.7656, 0.6793, 0.5357], ["Hf", 0.2741, 0.2937, 0.7256], ["Mg", 0.0581, 0.3374, 0.8997], ["O", 0.4318, 0.8653, 0.7223], ["Hf", 0.8127, 0.5757, 0.7534], ["O", 0.2851, 0.7898, 0.4753], ["O", 0.9104, 0.8364, 0.6594], ["O", 0.9128, 0.413, 0.7478], ["Hf", 0.3946, 0.0219, 0.7511], ["O", 0.4364, 0.3768, 0.7153], ["O", 0.014, 0.5093, 0.9039], ["O", 0.2325, 0.2993, 0.6658]]}, "definitions": "The barrier for holes is the channel's valence edge less the insulator's, and that for electrons is the insulator's conduction edge less the channel's. By our own rule, the glass's valence edge passes over one filled level for every 20 anions, which in oxides usually puts it 0.2 to 0.7 eV under the highest, and with nitrogen can put it further. Its conduction edge passes over up to as many empty levels that are spread over fewer than ten atoms.", "run_times": ["r²SCAN and HSE06 on the channel's crystal in our DFT code (8 atoms): 40 s on 16 vCPUs (AMD EPYC).", "melt, quench and vibrations of the glass with PET-MAD, 6 runs (113 atoms): 3,678 to 3,972 s each on 4 vCPUs (AMD EPYC).", "r²SCAN relaxation of the glass in our DFT code, 6 runs (113 atoms): 161 to 482 s each on 16 vCPUs (AMD EPYC, Intel Xeon).", "levels of the glass in our DFT code, once with HSE06 and twice with dielectric-dependent PBE0, 6 runs (113 atoms): 420 to 601 s each on 16 vCPUs (AMD EPYC).", "melt and quench of the insulator on the channel with PET-MAD, 10 runs (236 atoms): 1,159 to 1,449 s each on 16 vCPUs (AMD EPYC).", "r²SCAN relaxation of the stack in our DFT code, 10 runs (236 atoms): 202 to 686 s each on 16 vCPUs (AMD EPYC, Intel Xeon)."]}